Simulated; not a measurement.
{"formula": "LaAg(SeO4)2", "space_group": "P-3m1", "property": "elastic stiffness", "method": {"name": "r²SCAN, from the stresses under small strains with the atoms relaxed, at 0 K", "program": "dft", "known_error": "In our tests of r²SCAN on semiconductors and insulators without moments, the bulk modulus was typically 6% from the measured one (167 crystals), and the shear modulus 4%, mostly too high (57)."}, "notes": ["The remaining notes are on the crystal's structure and ground state.", "r²SCAN puts Cu's and Ag's filled d levels too high, so such a compound's gap is typically 0.8 to 1.5 eV too narrow, and can close."], "caution": "Some of these results are doubtful; see the notes after them.", "values": {"bulk_modulus_GPa": null, "shear_modulus_GPa": null, "young_modulus_GPa": null, "poisson_ratio": null, "elastically_stable": null, "elastic_constants_GPa": null, "density_g_per_cm3": 4.41}, "structure": {"cell": {"a": 5.761, "c": 6.978}, "sites": [["Ag", "1a", 0, 0, 0], ["La", "1b", 0, 0, 0.5], ["Se", "2d", "1/3", "2/3", 0.1852], ["O", "2d", "1/3", "2/3", 0.9552], ["O", "6i", 0.1791, 0.8209, 0.2741]], "relaxed_in": "r²SCAN", "starting_structure": "a calculated one from the Alexandria database"}, "ground_state": {"method": "r²SCAN", "program": "dft", "energy_above_hull_meV_per_atom": 71, "magnetic_order": "none"}, "notes_on_the_results": {"notes": ["A strain of about 1% moves atoms by up to 0.42 Å, too far for the stresses to be taken as linear in it, so there are no reliable elastic constants. The crystal is very soft along that motion, or unstable. Atoms of the site O2, counting that element's sites in the structure's order, move furthest, one of them roughly along [01−1], under the strain ε₁ = −0.2%, ε₂ = −0.8%, ε₆ = −0.9% (x along a and y in the plane of a and b).", "A linear fit to the stresses all the same gives, in GPa, C₁₁ = 99.4, C₁₂ = 30.2, C₁₃ = 34.8, C₃₃ = 41.3, C₄₄ = 11.8, C₁₄ = 11.1 (atoms relaxed under strains of about 1%, x along a and y in the plane of a and b). Hill's mean of those gives a bulk modulus of 44.5 GPa and a shear modulus of 16.4 GPa. These numbers may be far off, and don't count as results.", "The remaining notes are on the crystal's structure and ground state.", "The crystal lies 71 meV per atom above another structure of this formula, one built by analogy with a form of NaPrSe₂O₈, in space group P-1."]}, "run_times": {"this_property": ["r²SCAN relaxation in a fixed cell for the elastic constants, 4 runs (12 atoms, 5×5×5 k-mesh): from 24 s to 37 s (both of those: 9 steps) on 16 vCPUs (Intel Xeon), summing to 2.0 min."]}}